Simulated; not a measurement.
{"formula": "Y2AgIn", "space_group": "Fm-3m", "property": "phonon-limited electrical resistivity", "method": {"name": "Harmonic phonons and their coupling to the electrons by linear response in r²SCAN, without spin–orbit coupling, and then the Boltzmann equation, whose result our own script scales to the converged plasma energy", "program": "dft", "known_error": "In our tests it gave 0.35 to 1.6 times the measured resistivities of 37 compounds, and typically 0.85 times."}, "notes": ["The mesh of phonons stands for a supercell 13 Å wide. The electrons' smearing of 0.4 eV, with which the phonons were calculated, can hide a weak charge-density wave. For the sums over the Fermi surface, the phonons and their coupling were interpolated onto a much denser mesh.", "The wire is a square one along an edge of the cubic cell, whose walls scatter every electron diffusely. Wires in other directions may differ: in our two tests on cubic metals, they gave up to 7% more in NiAl, and about twice as much in ReO₃.", "In our tests on 20 superconductors, λ in r²SCAN was typically 1.5 times the value inferred from experiment."], "caution": "Some of these results are doubtful; see the notes after them.", "values": {"resistivity_300K_microohm_cm": 57, "resistivity_rise_300K_percent_per_K": 0.34, "resistivity_77K_microohm_cm": 13, "resistivity_of_8nm_wire_along_best_of_three_axes_300K_microohm_cm": 74, "current_weighted_mean_free_path_300K_nm": 4.5, "drude_lifetime_300K_fs": 9.9, "electronic_thermal_conductivity_by_wiedemann_franz_300K_W_per_m_K": 13, "plasma_energy_eV": 2.9, "root_mean_square_fermi_speed_1e6_m_per_s": 0.37, "states_of_both_spins_at_fermi_level_per_eV_per_atom": 0.62, "electron_phonon_coupling_lambda": 0.38, "transport_electron_phonon_coupling": 0.41, "phonon_energy_below_which_half_of_the_transport_coupling_lies_meV": 5.9, "phonon_energy_below_which_half_of_the_resistivity_at_77K_lies_meV": 5.6}, "structure": {"cell": {"a": 7.409}, "sites": [["Y", "8c", 0.25, 0.25, 0.25], ["Ag", "4a", 0, 0, 0], ["In", "4b", 0.5, 0.5, 0.5]], "relaxed_in": "r²SCAN", "starting_structure": "a calculated one from the Open Quantum Materials Database"}, "ground_state": {"method": "r²SCAN", "program": "dft", "energy_above_hull_meV_per_atom": 0, "magnetic_order": "none"}, "notes_on_the_results": {"notes": ["In μΩ cm, the resistivity is 1207 times the transport coupling, λ_tr, over the square of the plasma energy in eV, times 0.99 for how fully 300 K excites the phonons, and times 1.01 for the rest: the current favours the states that scatter least, and the bands change within kT of the Fermi level. The rise with temperature and the value at 77 K are by Ziman's formula, which at 77 K lay 10 to 80% above the full Boltzmann equation in our tests.", "The mean free path isn't scaled to the converged plasma energy, and its convergence with the mesh for the Fermi surface wasn't checked. With an eighth of the points on the mesh for the Fermi surface, the resistivity comes out 3% lower, and the wire's differs by 2%. The full mesh's density of states is within 3% of the converged one. The phonons' own mesh wasn't refined. At q = (0.5, 0.5, 0.5) in the reciprocal axes of the cell that is given, where a distortion would double the primitive cell, the phonons are merely interpolated, so an instability there could be missed.", "The remaining notes are on the crystal's structure and ground state.", "Learned potentials relaxed some other structures of this formula and put them higher, and DFT didn't calculate them, so one may still be lower."]}, "run_times": {"this_property": ["r²SCAN single point (4 atoms, 5×5×5 k-mesh): 4 s on 4 vCPUs (Intel Xeon).", "r²SCAN relaxation, 2 runs (4 atoms): 6 s (7×7×7 k-mesh, 3 steps) and 9 s (13×13×13 k-mesh, 2 steps) on 4 vCPUs (Intel Xeon).", "r²SCAN DFPT electron–phonon coupling with its ground state, Boltzmann resistivity and Eliashberg equations (4 atoms, 432 k-points, 16-point q-mesh, 8,192-point fine k- and q-mesh): 8.9 min on 16 vCPUs (Intel Xeon).", "Together these used 2.4 vCPU-hours."]}}